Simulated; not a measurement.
{"formula": "C17H10F4N2", "space_group": "P-1", "property": "orbital make-up of the electronic states", "method": {"name": "r²SCAN+rVV10, with Löwdin's projections of the states", "program": "our DFT code", "known_error": "In our tests on 61 crystals, our DFT code and VASP agreed within 0.05 eV on a centre and 1 point on a share nine times in ten, but another choice of orbitals often changes a share by 10 to 60% of itself, and typically moves a centre by 0.1 eV, or by 0.3 for an early metal's d and 0.7 for a metal's p."}, "notes": ["Our DFT code projects the states on free atoms' orbitals, made orthogonal by Löwdin's method, and our own script averages over energy, so counts and shares are approximate.", "A shell's centre is the mean energy of the middle 80% of its filled states, over all its element's atoms, and its marks are the means around their 10% and 90% points. Its count includes its share of the bonds, so a formally empty shell has one too.", "Energies are from the valence-band top, and states are counted down to −12 eV. A shell may have gaps between its marks, so its centre is a mean and needn't be a level. Weight in a distant band can pull a mark far out, and the centre too.", "The shares of the highest filled and the lowest empty state are means over any states that are degenerate with them. Those within 0.3 eV can differ, since a flatter band nearby can outweigh that state.", "The rest of the states lies in shells that aren't named, such as most elements' outer s, or in no orbital, as between the atoms.", "The remaining notes are on the crystal's structure and ground state.", "In a crystal of molecules, the gap in r²SCAN+rVV10 was typically 35 to 45% narrower than by G₀W₀ in our tests."], "caution": "Some of these results are doubtful; see the notes after them.", "structure": {"cell": {"a": 8.512, "b": 8.723, "c": 8.984, "alpha": 89.19, "beta": 89.87, "gamma": 111.05}, "sites": [["C", "2i", 0.009, 0.4585, 0.227], ["C", "2i", 0.1049, 0.7871, 0.9343], ["C", "2i", 0.1088, 0.6721, 0.3884], ["C", "2i", 0.1143, 0.6439, 0.8721], ["C", "2i", 0.1401, 0.8058, 0.4822], ["C", "2i", 0.1609, 0.3729, 0.7563], ["C", "2i", 0.1604, 0.4562, 0.2774], ["C", "2i", 0.1879, 0.2201, 0.7033], ["C", "2i", 0.2235, 0.5885, 0.3783], ["C", "2i", 0.2315, 0.8764, 0.0282], ["C", "2i", 0.2491, 0.3443, 0.2336], ["C", "2i", 0.2539, 0.5985, 0.9069], ["C", "2i", 0.2884, 0.8561, 0.5625], ["C", "2i", 0.3729, 0.6433, 0.4599], ["C", "2i", 0.3665, 0.831, 0.0678], ["C", "2i", 0.3774, 0.6913, 0.0054], ["C", "2i", 0.4047, 0.7768, 0.5512], ["H", "2i", 0.0042, 0.8308, 0.9088], ["H", "2i", 0.0541, 0.8699, 0.4962], ["H", "2i", 0.1868, 0.2191, 0.2769], ["H", "2i", 0.2575, 0.337, 0.1127], ["H", "2i", 0.3146, 0.9594, 0.6359], ["H", "2i", 0.3777, 0.3892, 0.2754], ["H", "2i", 0.4631, 0.5828, 0.4486], ["H", "2i", 0.459, 0.9048, 0.1453], ["H", "2i", 0.4801, 0.6502, 0.0327], ["H", "2i", 0.4797, 0.1783, 0.3856], ["N", "2i", 0.0238, 0.4073, 0.708], ["N", "2i", 0.2704, 0.4594, 0.8492], ["F", "2i", 0.0523, 0.0833, 0.7303], ["F", "2i", 0.22, 0.2269, 0.5556], ["F", "2i", 0.2253, 0.017, 0.0836], ["F", "2i", 0.3175, 0.1997, 0.7718]], "relaxed_in": "r²SCAN+rVV10", "starting_structure": "a measured one from the Crystallography Open Database"}, "values": {"filled_shells": {"C 2p": {"electrons_per_atom": 2.6, "centre_eV": -5.6, "lower_mark_eV": -10.1, "upper_mark_eV": -1.6}, "H 1s": {"electrons_per_atom": 0.7, "centre_eV": -6.16, "lower_mark_eV": -10.0, "upper_mark_eV": -3.8}, "N 2p": {"electrons_per_atom": 3.2, "centre_eV": -5.54, "lower_mark_eV": -10.1, "upper_mark_eV": -1.9}, "F 2p": {"electrons_per_atom": 5.0, "centre_eV": -7.21, "lower_mark_eV": -10.8, "upper_mark_eV": -5.2}}, "shares_within_0.3_eV_of_the_valence_band_top_percent": {"C 2p": 86, "N 2p": 9, "H 1s": 3, "F 2p": 1, "the rest": 1}, "shares_within_0.3_eV_of_the_conduction_band_bottom_percent": {"C 2p": 76, "N 2p": 16, "F 2p": 4, "the rest": 4}, "shares_of_the_highest_filled_state_percent": {"C 2p": 89, "N 2p": 7, "H 1s": 3, "F 2p": 1, "the rest": 1}, "shares_of_the_lowest_empty_state_percent": {"C 2p": 74, "N 2p": 17, "F 2p": 4, "the rest": 4}}, "ground_state": {"method": "r²SCAN+rVV10", "program": "our DFT code", "energy_above_hull_meV_per_atom": 308, "magnetic_order": "none"}, "notes_on_the_results": {"notes": ["What a shell has below the lowest energy that is counted, as in the 2s bands of N, O and F, is left out, so its count can be short. That limit may run through a band here, so the marks and centres of C 2p, N 2p and F 2p may depend on it.", "The remaining notes are on the crystal's structure and ground state.", "Its volume ends 7% smaller than in the measured structure from which it began. The calculation leaves out thermal and zero-point expansion."]}, "run_times": {"this_property": ["Our DFT code, r²SCAN+rVV10 single point with density of states (66 atoms, 36 k-points, 7×7×7 k-mesh for the density of states): 6.2 min on 16 vCPUs (AMD EPYC)."]}}